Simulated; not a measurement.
{"formula": "MoFe2Ge3", "space_group": "Pmc2_1", "property": "Bader charges", "method": {"name": "r²SCAN, with Bader's analysis of the density", "program": "our DFT code", "known_error": "In our tests on over 100 crystals, our DFT code's and VASP's mean charges of an element differed by 0.01 e in the median, and by about 0.3 e at most, in perchlorates, where our DFT code's match a calculation with all the electrons."}, "notes": ["Sites are numbered by element in the order of the structure's list, and are given only where an element's atoms differ by 0.05 e or more.", "A Bader charge is not an oxidation state: in a salt it's usually smaller, and in an alloy it also counts how the atoms share the space.", "Our own script averages the atoms' charges, and gives any maximum of the density on a bond between two like atoms of a non-metal or metalloid to those atoms.", "Electrons between the atoms, as in an electride, count as an atom's unless the density has a maximum there.", "The remaining notes are on the crystal's structure and ground state.", "r²SCAN puts the magnetic metals Cr, Fe and Co too low in energy beside many of their compounds, so one that has been made can seem unstable, most of all where that element is among its competing phases.", "r²SCAN can give a metal moments that are too large, or that the real one lacks, and can choose the wrong order."], "structure": {"cell": {"a": 3.476, "b": 8.945, "c": 5.625}, "sites": [["Mo", "2a", 0, 0.1, 0], ["Fe", "2a", 0, 0.2357, 0.4899], ["Fe", "2b", 0.5, 0.4457, 0.5136], ["Ge", "2a", 0, 0.3905, 0.8374], ["Ge", "2b", 0.5, 0.0822, 0.6661], ["Ge", "2b", 0.5, 0.2836, 0.1765]], "relaxed_in": "r²SCAN", "starting_structure": "a calculated one from the Alexandria database"}, "values": {"mean_charges_e": {"Mo": 0.41, "Fe": 0.2, "Ge": -0.27}, "charges_of_unlike_sites_e": {"Ge1": -0.22, "Ge2": -0.33, "Ge3": -0.26}, "mean_basin_volumes_Å3": {"Mo": 15.4, "Fe": 12.0, "Ge": 16.0}}, "ground_state": {"method": "r²SCAN", "program": "our DFT code", "energy_above_hull_meV_per_atom": 116, "magnetic_order": "ferromagnetic"}, "run_times": {"this_property": ["Our DFT code, r²SCAN single point with Bader charges (12 atoms, 480 k-points, spin-polarised): 85 s on 16 vCPUs (Intel Xeon)."]}}